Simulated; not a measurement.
{"formula": "Pd3In", "space_group": "I4/mmm", "property": "optical response and colour of a metal", "method": {"name": "r²SCAN", "program": "dft", "known_error": "In our tests on 21 metals, its reflectance near 633 nm missed the measured one by 4 percentage points in the median, but by 19 to 28 in copper, TiN and AuAl₂, and in an earlier test by 38 in VN."}, "notes": ["The spectrum is that of independent particles, without local fields or spin–orbit coupling. The free electrons' damping isn't calculated, but taken as 0.1 eV. The transitions between bands are smeared by 0.1 eV, and their lifetimes, which would smooth peaks and dips, are left out.", "A reflectance is a flat surface's at normal incidence, and the colour is that of its mirror reflection in daylight. They and ε are means over polarisations. The film is free-standing and has that mean ε, and the sunlight is AM1.5G. The sphere is far smaller than the wavelength, and a value for a range is a mean over photon energy.", "The lowest plasmon is taken as the first energy at which ε₁ rises through zero with an ε₂ under 2, or under 5 if that zero is sharp."], "values": {"unscreened_plasma_energy_of_free_electrons_eV": 3.26, "least_unscreened_plasma_energy_over_polarisations_eV": 3.14, "polarisation_of_plasmon_and_onset": "none, as they are those of the mean ε", "lowest_plasmon_eV": null, "interband_onset_eV": null, "reflectance_percent": {"450 nm": 57, "550 nm": 65, "633 nm": 68, "650 nm": 68}, "permittivity_at_633_nm": {"ε1": -13, "ε2": 22}, "interband_ε2": {"0.5 eV": 64, "0.75 eV": 61, "1 eV": 65, "1.25 eV": 51, "1.5 eV": 38, "2 eV": 21, "3 eV": 10, "5 eV": 5.9}, "plasmonic_quality_−ε1/ε2_at_633_nm": 0.57, "colour_CIELAB": {"L*": 84, "a*": 0, "b*": 7, "C*": 7}, "sunlight_absorbed_by_an_opaque_piece_percent": 34, "daylight_through_a_10_nm_film_percent": 23, "width_of_hyperbolic_range_eV": 0.0, "absorption_of_a_small_sphere_in_water_um2_per_um3": {"400 to 700 nm": 18, "700 to 1350 nm": 3.2}, "mean_interband_ε2_from_800_to_2500_nm": 57}, "structure": {"cell": {"a": 4.08, "c": 15.349}, "sites": [["Pd", "4c", 0, 0.5, 0], ["Pd", "4d", 0, 0.5, 0.25], ["Pd", "4e", 0, 0, 0.1261], ["In", "4e", 0, 0, 0.375]], "relaxed_in": "r²SCAN", "starting_structure": "a calculated one from the Materials Project"}, "ground_state": {"method": "r²SCAN", "program": "dft", "energy_above_hull_meV_per_atom": 0, "magnetic_order": "none"}, "notes_on_the_results": {"notes": ["The free electrons' plasma energy is 3.26 eV (3.3 across c and 3.1 along c). The mean ε₁ first rises through zero at 0.35 eV, but with an ε₂ of 70 that is too damped to count as a plasmon. The mean ε has no plasmon up to 24 eV.", "Up to 8 eV, the mean ε₂ of the transitions between bands has a local peak of 69 at 0.6 eV. It is already over 1 at 0.3 eV, the lowest energy that is looked at, so no onset is given.", "The absorption of a small sphere of it in water has no strong, clear peak between 0.5 and 5 eV, but rises to 72 μm² per μm³ by 5 eV. The sphere's plasmon needs ε₁ near −3.5 and a small ε₂.", "From 7.67 eV to 8 eV, the highest that is looked at, ε₁ is negative for one polarisation and positive for another, and that is the widest of several such stretches. But to count as hyperbolic it has to be larger in size than ε₂ in both, and no such range is 0.05 eV wide. Within that stretch it comes nearest at 7.99 eV, where ε is 0.35 + 3.4i across c and −0.12 + 3.3i along c."]}, "run_times": {"this_property": ["r²SCAN single point with independent-particle optics (8 atoms, 512 k-points, 69 empty bands): 13 min on 4 vCPUs (AMD EPYC)."]}}